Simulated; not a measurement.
{"formula": "Ca3Cr2Si3O12", "space_group": "Ia-3d", "property": "relaxed structure and ground state", "method": {"name": "r²SCAN+D4", "program": "dft", "in_general": "The crystal is relaxed with density functional theory in a plane-wave PAW code, using r²SCAN+D4, with spin. That is r²SCAN, a meta-GGA functional, with the D4 correction for dispersion forces. DFT starts from a learned potential's guess (PET-MAD or PET-OMat) where that lies near the starting structure, and from the starting structure too where the guess goes far. A few collinear magnetic orders are tried wherever a moment survives, and the relaxation keeps the starting symmetry unless such an order lowers it. All this is at 0 K, for perfectly ordered crystals, without zero-point energy, spin–orbit coupling or a Hubbard U. D4 adds an attraction between pairs of atoms, whose strength goes by their elements, their numbers of neighbours and their estimated charges, and a term for triples. For many elements the pairs' strength can change abruptly with the number of neighbours, which put steps of up to 40 meV per atom in the energies of their measured crystals as we scaled the cells. Such steps turned up with Be, Na, Mg, K, Ca, Cr, Mn, Fe, Co, Ni, Rb, Sr, Tc, Ru, Pd, In, Sn, Cs, Ba, Eu, Re, Os, Tl and Pb, though seldom with some of them. Smaller ones, of up to about 7 meV per atom, also turned up with some of the other elements, most often Mo and W."}, "notes": ["The dispersion term of r²SCAN+D4 can change abruptly with an atom's number of neighbours. As we scaled measured crystals' cells, this put steps of up to 25 meV per atom in the energies of some with Ca, and of up to 41 meV per atom in the energies of some with Cr. We didn't check this crystal or its elements' references for such a step. One could make its cell and energy wrong."], "values": {"volume_Å3_per_atom": 10.73, "density_g_per_cm3": 3.87, "formation_energy_eV_per_atom": -3.136, "band_gap_eV": 3.39, "least_direct_gap_eV": 3.39, "magnetic_order": "antiferromagnetic", "net_spin_moment_μB_per_formula_unit": 0.0, "largest_atomic_spin_moment_μB": 2.43}, "structure": {"cell": {"a": 11.972}, "sites": [["Ca", "24c", 0.125, 0, 0.25], ["Cr", "16a", 0, 0, 0], ["Si", "24d", 0.375, 0, 0.25], ["O", "96h", 0.0391, 0.0481, 0.6544]], "relaxed_in": "r²SCAN+D4", "starting_structure": "a measured one from the Crystallography Open Database", "before_relaxation": {"space_group": "Ia-3d", "cell": {"a": 11.997}, "sites": [["Ca", "24c", 0.125, 0, 0.25], ["Cr", "16a", 0, 0, 0], ["Si", "24d", 0.375, 0, 0.25], ["O", "96h", 0.0392, 0.0477, 0.6543]]}}, "measured": ["Measured at an unlisted temperature: a = 11.997 Å (Andrut and Wildner, Physics and Chemistry of Minerals, 2002; COD 9007149). The relaxed volume is 0.6% smaller. In the measured cell, the relaxed fractional coordinates put every atom within 0.01 Å of its measured place."], "notes_on_the_results": {"notes": ["Relaxed Ca₃Cr₂Si₃O₁₂: space group Ia-3d, 80 atoms in the primitive cell, 10.73 Å³ per atom, 3.87 g/cm³", "Neighbours: Ca has 8 O (4 at 2.35 and 4 at 2.49 Å). Cr has 6 O at 1.99 Å [CrO₆ octahedron]. Si has 4 O at 1.64 Å [SiO₄ tetrahedron, angles 103 to 113°]. O has 1 Si at 1.64 Å, 1 Cr at 1.99 Å (Si–O–Cr 134°) and 2 Ca at 2.35 and 2.49 Å. The shortest Ca–Si distance is 2.99 Å, Ca–Cr 3.35 Å, Cr–Si 3.35 Å, Ca–Ca 3.67 Å and Si–Si 3.67 Å.", "Formation energy: −3.136 eV per atom, from fcc Ca (space group Fm-3m), antiferromagnetic bcc Cr (space group Im-3m), Si (space group Fd-3m) and O₂ molecules.", "Magnetism: antiferromagnetic, with no net moment. Spins are opposed in all of the Cr–Cr pairs at 5.18 Å and in none at 5.99 Å. The spins form alternating (100) layers, 3.0 Å apart. The moments within atomic spheres, whose radii are about 0.4 of each atom's shortest bond and so grow with it, are Cr ±2.43 μB.", "This is the lowest state found from 16 collinear starts. On the structure relaxed from parallel spins, rougher runs with fewer k-points give the states these energies in meV per Cr, by the share of Cr–Cr pairs that are opposed: this order (all at 5.18 Å and none at 5.99 Å), −1.7; 3/4 at 5.18 Å and 1/4 at 5.99 Å, −0.9; half at 5.18 Å and 1/3 at 5.99 Å, −0.3; 5/8 at 5.18 Å and half at 5.99 Å, −0.3; parallel, 0. With the full k-points, and relaxed only where that promised a gain, this state lies 1.7 meV per Cr below parallel spins. Relaxing this order promised next to no gain, so its structure is the one to which the parallel start relaxed. The list leaves out further states, from 0.0 up.", "Band gap (r²SCAN+D4): 3.39 eV, direct, at H. The conduction bands are as low at a point near k = (0.64, 0, 0), to within 0.01 eV. Here k is in the reciprocal axes of the conventional cell."]}, "run_times": {"this_calculation": ["The learned potential PET-OMat, first guess at the structure, which DFT may not use (80 atoms): 15 s on 4 vCPUs (Intel Xeon).", "r²SCAN+D4 single point, 19 runs (spin-polarised): from 11 s (80 atoms, 2×2×2 k-mesh, light settings) to 43 s (80 atoms, 4×4×4 k-mesh) on 16 vCPUs (AMD EPYC), summing to 7.0 min.", "r²SCAN+D4 single point (80 atoms, 2×2×2 k-mesh, light settings): 18 s on 4 vCPUs (AMD EPYC).", "r²SCAN+D4 relaxation (80 atoms, 3×3×3 k-mesh, spin-polarised, 5 steps): 34 s on 16 vCPUs (AMD EPYC).", "r²SCAN+D4 single point with band energies, 2 runs (80 atoms, 4×4×4 k-mesh, spin-polarised): 51 s (bands at 8 k-points) and 53 s (bands at 12 k-points) on 16 vCPUs (AMD EPYC).", "Together these used 2.5 vCPU-hours."]}}